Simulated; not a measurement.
{"material": "amorphous SiO₂/largely crystalline HfO₂ with an oxide layer of 75% Ta and 25% Mg", "family": "dipole layers between amorphous silica and largely crystalline hafnia", "design": {"dopant": "Mg", "codopant": "Ta", "share": 75}, "added_cations_1e14_per_cm2": {"Mg": 1.81, "Ta": 5.44}, "method": "Learned potentials made this structure. NEP89 quenched the two films, and PET-MAD relaxed them, and then, with every mass set to 25 u, melted the middle of the stack at 5000 K, held it at 3200 K for 4.5 ps, cooled it to 1400 K in 9 ps and then to 100 K, and relaxed it. r²SCAN at 500 eV (PAW, Γ point, dipole correction) then relaxed it for up to 12 steps, towards 0.12 eV/Å. Atoms tagged 0 stayed where the potentials put them, and those tagged 2 moved as one body. The undoped stacks' and crystalline oxides' values were calculated beforehand in the DFT code, with the same PAW files. A threshold shift is the vacuum step of a blank, which is the same stack with a layer of HfO₂, less this stack's.", "check_against_measurements": "This method missed its check: for six elements, differences between mean shifts were 0.32 V off, where 0.25 was allowed and predicting no change gives 0.44. That supports a large change's direction, and not its size. The other quantities are unchecked.", "limits": "There is no silicon channel, gate metal or fixed charge, and the layer was put at the interface by hand. The potentials have no explicit long-range electrostatics. PET-MAD's energies favour large dipoles more than r²SCAN's do, so it probably exaggerates differences between layers. The slab's free faces can set its gap. The melt's height is fixed by an assumed volume for each oxide, which the added thickness mostly repeats.", "note": "This is one small glass. Its step scatters from glass to glass by 0.6 to 1.2 V, depending on the layer, so only the mean of many is a prediction. A state's shares are as the DFT code divides it among the atoms, and another division would give other shares.", "zero_of_the_shifts": "The blank only adds HfO₂ to HfO₂, which should shift nothing, yet its vacuum step lies 0.26 ± 0.05 V from that of the stack with no layer, for an unknown cause. So the zero of these shifts is unsure by about that much, and those from the blank were mostly more negative than the measured ones. This layer's mean shift is negative from the blank and positive from the stack with no layer, so the calculation doesn't show which way it moves a threshold.", "threshold_shift_of_all_cells_V": {"mean": -0.148, "standard_error": 0.067, "cells": 127, "mean_from_the_stack_with_no_layer": 0.116}, "r2SCAN": {"vacuum_step_hafnia_less_silica_eV": -2.362, "slab_gap_eV": 3.503, "highest_filled_state_shares": {"O": 0.95, "Si": 0.04, "Hf": 0.0, "Ta": 0.0, "Mg": 0.02}, "lowest_empty_state_shares": {"O": 0.4, "Si": 0.0, "Hf": 0.5, "Ta": 0.1, "Mg": 0.0}, "threshold_shift_V": 0.803, "largest_force_left_eV_per_angstrom": 0.095, "dopants": {"Mg": {"effective_coordination_number": 3.48, "oxygen_bond_angstrom": 1.97, "share_of_its_oxygens_on_Si": 0.75, "share_of_its_oxygens_on_Hf": 0.0}, "Ta": {"effective_coordination_number": 4.65, "oxygen_bond_angstrom": 1.923, "share_of_its_oxygens_on_Si": 0.45, "share_of_its_oxygens_on_Hf": 0.48}}, "Si_O_Si_bridges": 40, "oxygens_on_one_Si": 16, "O_O_bonds": 0}, "structure_from_the_learned_potentials": {"cell_angstrom": [10.5, 10.5, 29.0], "elements": "O O Si O O O O Si Si O O Si O O O Si O O Si Si Si O O Si O O O Si O O Si Si O O O O O Si Si O O O Si Si O O Si O O Si O O O O O O O O O Si O Si Si O O O O Si Si O O Si O Hf O Hf O Hf Hf O O Hf Hf O O O O Hf O O O O O O O Hf O Hf O Hf O Hf O O Hf O O Hf O O O Hf O Hf O O O O O Hf O O O Hf O O O O Hf Hf O Hf Hf Hf O O O Hf O O O O O Hf Ta O O O O O O Mg O O Ta O O O O Ta Ta Ta O O O O O Mg Ta", "tags": "0111010001010011100100100000110011000100101011101110101000011010111101111122111211212222112221121111121221112222222211111211121212211212222112221111111111111111111111111", "positions_angstrom": [[2.293, 9.936, 7.003], [7.938, 0.653, 9.634], [6.31, 7.646, 14.153], [6.138, 4.685, 10.209], [10.026, 10.475, 7.208], [5.152, 6.899, 13.389], [7.614, 9.796, 5.899], [3.198, 8.731, 6.408], [0.568, 2.601, 8.476], [3.634, 8.798, 12.017], [9.346, 1.275, 5.111], [6.495, 0.037, 14.32], [1.461, 1.271, 8.484], [9.196, 4.045, 5.243], [4.47, 4.824, 12.266], [6.393, 6.194, 9.638], [6.004, 7.724, 15.749], [6.15, 9.936, 8.055], [1.002, 10.329, 7.902], [7.366, 2.415, 12.686], [3.392, 6.002, 7.285], [3.493, 7.612, 7.561], [2.366, 0.805, 13.149], [0.441, 7.893, 5.608], [5.853, 1.203, 6.093], [0.282, 7.858, 7.25], [1.754, 5.787, 7.351], [6.083, 5.442, 6.55], [5.361, 7.178, 10.488], [5.526, 0.174, 10.513], [0.398, 6.431, 8.06], [9.341, 2.633, 6.032], [7.923, 6.61, 9.97], [3.897, 3.231, 10.339], [2.081, 8.043, 5.336], [0.166, 2.857, 6.934], [4.703, 9.292, 5.927], [2.968, 4.309, 9.557], [6.062, 10.117, 6.438], [10.09, 9.16, 5.027], [2.688, 5.608, 10.53], [6.029, 2.026, 8.554], [2.454, 9.65, 12.792], [9.2, 10.286, 5.803], [0.86, 9.452, 9.281], [1.515, 3.739, 9.15], [0.137, 9.556, 10.73], [9.614, 5.577, 7.464], [10.123, 0.561, 11.001], [5.149, 3.847, 11.183], [9.737, 2.58, 9.358], [6.267, 6.156, 7.993], [5.882, 9.532, 17.594], [4.55, 5.86, 6.084], [1.139, 9.269, 11.954], [10.116, 6.56, 5.096], [7.469, 5.895, 5.777], [5.995, 3.833, 6.554], [8.076, 2.392, 7.012], [6.35, 0.566, 9.242], [2.39, 3.862, 15.089], [9.087, 5.544, 5.888], [9.029, 1.562, 10.374], [3.85, 4.76, 8.254], [9.43, 8.489, 10.844], [9.737, 5.985, 11.918], [7.834, 7.08, 14.025], [9.37, 6.862, 10.662], [6.465, 2.39, 7.036], [8.492, 2.51, 11.563], [0.16, 6.548, 9.623], [9.019, 6.823, 15.106], [1.435, 4.938, 17.797], [8.302, 0.267, 19.762], [4.636, 0.422, 21.964], [8.128, 1.684, 23.542], [10.338, 2.151, 14.818], [1.095, 5.429, 19.802], [4.274, 3.02, 19.318], [6.374, 2.835, 23.971], [7.234, 0.91, 13.22], [0.207, 0.913, 16.754], [9.874, 4.27, 22.44], [6.282, 6.951, 20.322], [4.635, 5.672, 21.958], [9.881, 0.394, 23.917], [1.124, 0.428, 21.959], [4.63, 6.932, 23.54], [4.513, 1.069, 18.463], [4.29, 5.811, 17.77], [9.883, 8.085, 23.969], [8.131, 8.4, 22.156], [4.632, 8.399, 22.151], [10.144, 9.753, 20.329], [7.812, 3.275, 13.993], [4.628, 1.684, 23.542], [7.302, 1.955, 19.359], [4.528, 6.164, 19.887], [2.873, 6.728, 15.917], [4.708, 9.914, 19.567], [8.099, 5.282, 18.718], [1.125, 1.685, 23.541], [1.112, 7.999, 17.507], [1.125, 3.152, 22.15], [1.127, 6.935, 23.536], [8.107, 8.583, 18.926], [2.727, 2.107, 20.122], [3.895, 0.78, 16.528], [6.384, 0.394, 23.914], [4.628, 3.146, 22.148], [2.877, 5.642, 23.902], [9.88, 9.522, 22.443], [8.123, 5.678, 21.959], [2.876, 4.265, 22.437], [8.125, 3.151, 22.152], [1.119, 5.675, 21.956], [6.467, 9.918, 20.387], [2.708, 9.746, 20.29], [1.198, 0.148, 18.298], [1.154, 8.511, 19.399], [9.977, 4.309, 20.283], [2.878, 8.082, 23.968], [3.004, 4.56, 20.208], [4.413, 7.766, 16.959], [8.837, 0.146, 17.662], [6.378, 5.642, 23.916], [10.305, 7.036, 19.835], [6.378, 8.084, 23.973], [8.603, 3.335, 18.79], [6.383, 9.518, 22.445], [8.136, 0.427, 21.961], [1.123, 1.071, 20.064], [8.172, 6.749, 19.934], [6.376, 4.269, 22.442], [3.285, 9.412, 16.672], [9.875, 2.836, 23.969], [2.878, 0.393, 23.91], [8.129, 6.932, 23.544], [2.877, 2.834, 23.968], [1.211, 3.462, 12.663], [9.805, 1.792, 19.732], [1.13, 8.402, 22.146], [9.874, 5.644, 23.912], [2.881, 9.518, 22.443], [2.853, 4.859, 16.657], [2.438, 8.982, 14.266], [4.413, 8.068, 18.935], [6.19, 9.152, 13.46], [2.105, 1.398, 15.952], [5.943, 2.771, 12.054], [5.186, 0.693, 15.032], [5.441, 9.038, 11.353], [5.617, 4.309, 19.988], [0.041, 7.247, 14.74], [3.78, 6.576, 12.024], [3.78, 3.288, 17.377], [2.274, 6.452, 12.959], [0.239, 9.793, 15.653], [2.415, 7.009, 19.918], [8.822, 3.441, 15.585], [7.692, 9.164, 17.111], [1.588, 2.377, 14.029], [8.619, 7.638, 16.445], [9.203, 5.243, 15.467], [7.576, 10.126, 15.434], [7.53, 3.321, 16.835], [9.926, 2.817, 17.203], [1.013, 5.3, 11.923], [1.342, 8.274, 15.631]]}, "structure_after_r2SCAN": {"cell_angstrom": [10.5, 10.5, 29.0], "elements": "O O Si O O O O Si Si O O Si O O O Si O O Si Si Si O O Si O O O Si O O Si Si O O O O O Si Si O O O Si Si O O Si O O Si O O O O O O O O O Si O Si Si O O O O Si Si O O Si O Hf O Hf O Hf Hf O O Hf Hf O O O O Hf O O O O O O O Hf O Hf O Hf O Hf O O Hf O O Hf O O O Hf O Hf O O O O O Hf O O O Hf O O O O Hf Hf O Hf Hf Hf O O O Hf O O O O O Hf Ta O O O O O O Mg O O Ta O O O O Ta Ta Ta O O O O O Mg Ta", "tags": "0111010001010011100100100000110011000100101011101110101000011010111101111122111211212222112221121111121221112222222211111211121212211212222112221111111111111111111111111", "positions_angstrom": [[2.293, 9.936, 7.003], [7.926, 0.615, 9.65], [6.428, 7.305, 14.063], [6.221, 4.527, 10.108], [10.026, 10.475, 7.208], [5.102, 6.626, 13.553], [7.614, 9.796, 5.899], [3.198, 8.731, 6.408], [0.568, 2.601, 8.476], [3.729, 8.577, 11.969], [9.346, 1.275, 5.111], [6.599, -0.318, 14.177], [1.461, 1.271, 8.484], [9.196, 4.045, 5.243], [4.606, 4.681, 12.183], [6.466, 6.066, 9.625], [6.252, 7.498, 15.685], [6.15, 9.936, 8.055], [1.002, 10.329, 7.902], [7.331, 2.142, 12.623], [3.392, 6.002, 7.285], [3.493, 7.612, 7.561], [2.503, 0.579, 13.017], [0.441, 7.893, 5.608], [5.853, 1.203, 6.093], [0.282, 7.858, 7.25], [1.754, 5.787, 7.351], [6.083, 5.442, 6.55], [5.444, 7.01, 10.531], [5.494, 0.102, 10.482], [0.398, 6.431, 8.06], [9.341, 2.633, 6.032], [7.989, 6.48, 9.973], [3.918, 3.142, 10.259], [2.081, 8.043, 5.336], [0.166, 2.857, 6.934], [4.703, 9.292, 5.927], [2.985, 4.254, 9.538], [6.062, 10.117, 6.438], [10.09, 9.16, 5.027], [2.736, 5.516, 10.56], [6.029, 2.026, 8.554], [2.538, 9.435, 12.718], [9.2, 10.286, 5.803], [0.87, 9.417, 9.258], [1.511, 3.734, 9.154], [0.164, 9.45, 10.712], [9.614, 5.577, 7.464], [10.138, 0.446, 11.011], [5.218, 3.696, 11.072], [9.756, 2.52, 9.385], [6.267, 6.156, 7.993], [6.001, 9.142, 17.506], [4.55, 5.86, 6.084], [1.214, 9.093, 11.884], [10.116, 6.56, 5.096], [7.469, 5.895, 5.777], [5.995, 3.833, 6.554], [8.076, 2.392, 7.012], [6.338, 0.556, 9.241], [2.553, 3.488, 14.948], [9.087, 5.544, 5.888], [9.063, 1.471, 10.38], [3.85, 4.76, 8.254], [9.457, 8.382, 10.864], [9.816, 5.852, 11.9], [7.89, 6.62, 13.875], [9.43, 6.753, 10.669], [6.465, 2.39, 7.036], [8.537, 2.377, 11.608], [0.216, 6.512, 9.625], [9.122, 6.388, 14.92], [1.574, 4.519, 17.619], [8.402, -0.226, 19.571], [4.757, -0.075, 21.783], [8.249, 1.187, 23.362], [10.395, 1.794, 14.687], [1.219, 4.96, 19.622], [4.393, 2.549, 19.173], [6.495, 2.338, 23.791], [7.184, 0.591, 13.01], [0.279, 0.465, 16.576], [9.995, 3.773, 22.26], [6.405, 6.488, 20.196], [4.756, 5.175, 21.778], [10.002, -0.104, 23.736], [1.245, -0.07, 21.779], [4.751, 6.434, 23.359], [4.612, 0.636, 18.303], [4.486, 5.393, 17.574], [10.004, 7.588, 23.789], [8.252, 7.903, 21.976], [4.754, 7.902, 21.971], [10.264, 9.264, 20.148], [7.707, 2.868, 14.028], [4.75, 1.187, 23.362], [7.385, 1.458, 19.229], [4.674, 5.703, 19.712], [3.002, 6.364, 15.807], [4.828, 9.468, 19.385], [8.231, 4.834, 18.613], [1.246, 1.188, 23.361], [1.192, 7.57, 17.302], [1.246, 2.654, 21.97], [1.248, 6.438, 23.356], [8.211, 8.12, 18.707], [2.83, 1.634, 19.973], [3.952, 0.391, 16.382], [6.505, -0.103, 23.734], [4.748, 2.649, 21.967], [2.998, 5.145, 23.721], [10.002, 9.025, 22.263], [8.244, 5.18, 21.779], [2.997, 3.768, 22.257], [8.246, 2.654, 21.972], [1.24, 5.178, 21.776], [6.578, 9.417, 20.224], [2.81, 9.272, 20.102], [1.294, -0.282, 18.106], [1.27, 8.044, 19.2], [10.125, 3.819, 20.115], [2.999, 7.585, 23.787], [3.136, 4.092, 20.039], [4.559, 7.382, 16.811], [8.942, -0.307, 17.496], [6.499, 5.145, 23.735], [10.434, 6.562, 19.662], [6.499, 7.587, 23.793], [8.688, 2.862, 18.69], [6.504, 9.02, 22.265], [8.257, -0.07, 21.781], [1.227, 0.592, 19.89], [8.297, 6.324, 19.77], [6.497, 3.772, 22.262], [3.419, 9.012, 16.605], [9.996, 2.339, 23.789], [2.999, -0.104, 23.73], [8.25, 6.435, 23.363], [2.998, 2.337, 23.787], [1.25, 3.238, 12.606], [9.897, 1.304, 19.598], [1.251, 7.905, 21.965], [9.995, 5.146, 23.731], [3.002, 9.021, 22.262], [3.018, 4.467, 16.516], [2.546, 8.765, 14.193], [4.555, 7.605, 18.783], [6.363, 8.78, 13.318], [2.164, 1.011, 15.792], [5.962, 2.573, 11.933], [5.259, 0.261, 14.902], [5.505, 8.905, 11.224], [5.76, 3.835, 19.829], [0.141, 6.813, 14.536], [3.844, 6.414, 12.045], [3.888, 2.87, 17.255], [2.343, 6.247, 12.999], [0.311, 9.34, 15.493], [2.533, 6.535, 19.709], [8.866, 3.028, 15.51], [7.771, 8.726, 16.9], [1.647, 2.084, 13.911], [8.77, 7.236, 16.247], [9.293, 4.816, 15.312], [7.714, 9.842, 15.284], [7.609, 2.941, 16.802], [9.993, 2.364, 17.1], [1.07, 5.122, 11.956], [1.444, 7.838, 15.433]]}, "run_times": ["melt and quench of 2 cells with the learned potential PET-MAD, 64 runs (169 atoms): 2,224 to 4,476 s each on 4 vCPUs (AMD EPYC, Intel Xeon).", "r²SCAN relaxation, 128 runs (169 atoms): 119 to 1,225 s each on 16 vCPUs (AMD EPYC, Intel Xeon).", "HSE06 single point, 4 runs (169 atoms): 440 to 830 s each on 16 vCPUs (AMD EPYC, Intel Xeon)."]}